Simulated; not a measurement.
{"formula": "Pt4Au5", "space_group": "I4/mmm", "property": "orbital make-up of the electronic states", "method": {"name": "r²SCAN, with Löwdin's projections of the states", "program": "our DFT code", "known_error": "In our tests on 61 crystals, our DFT code and VASP agreed within 0.05 eV on a centre and 1 point on a share nine times in ten, but another choice of orbitals often changes a share by 10 to 60% of itself, and typically moves a centre by 0.1 eV, or by 0.3 for an early metal's d and 0.7 for a metal's p."}, "notes": ["Our DFT code projects the states on free atoms' orbitals, made orthogonal by Löwdin's method, and our own script averages over energy, so counts and shares are approximate.", "A shell's centre is the mean energy of the middle 80% of its filled states, over all its element's atoms, and its marks are the means around their 10% and 90% points. Its count includes its share of the bonds, so a formally empty shell has one too.", "Energies are from the Fermi level, and states are counted down to −12 eV. A shell may have gaps between its marks, so its centre is a mean and needn't be a level. Weight in a distant band can pull a mark far out, and the centre too.", "Densities of states are of both spins, and are converged to about 5%, except beside narrow peaks and in dips. Those at the Fermi level are averaged over about 0.1 eV, so beside a steep edge they take in its tail.", "The rest of the states lies in shells that aren't named, such as most elements' outer s, or in no orbital, as between the atoms. Most metals' empty p shells aren't projected on, so their neighbours' counts and shares take in part of that weight.", "These states are calculated without spin–orbit coupling, which would split Au 5d and Pt 5d."], "values": {"filled_shells": {"Pt 5d": {"electrons_per_atom": 9.1, "centre_eV": -2.68, "lower_mark_eV": -5.6, "upper_mark_eV": -0.5}, "Au 5d": {"electrons_per_atom": 9.7, "centre_eV": -4.18, "lower_mark_eV": -6.2, "upper_mark_eV": -1.7}}, "states_at_the_fermi_level_per_eV_per_atom": 0.65, "mean_states_per_eV_per_atom_in_ranges_from_the_fermi_level": {"−1.5 to 0 eV": 1.23, "−0.3 to 0 eV": 0.92, "0 to 0.3 eV": 0.5, "0 to 1.5 eV": 0.32}, "shares_at_the_fermi_level_percent": {"Pt 5d": 68, "Au 5d": 16, "the rest": 16}, "states_at_the_fermi_level_per_eV_per_atom_of_its_element": {"Pt 5d": 1.0, "Au 5d": 0.19}}, "structure": {"cell": {"a": 8.605, "c": 4.002}, "sites": [["Pt", "8i", 0.3394, 0, 0], ["Au", "2a", 0, 0, 0], ["Au", "8h", 0.3323, 0.3323, 0]], "relaxed_in": "r²SCAN", "starting_structure": "a calculated one from the Alexandria database"}, "ground_state": {"method": "r²SCAN", "program": "our DFT code", "energy_above_hull_meV_per_atom": 41, "magnetic_order": "none"}, "notes_on_the_results": {"notes": ["Within 1.5 eV of the Fermi level the density of states, per eV and atom and averaged over about 0.1 eV, is highest (1.86) at −0.90 eV. It stays above half of that from −1.33 to −0.18 eV. Within 1.5 eV of the Fermi level it is lowest (0.20) at +1.25 eV."]}, "run_times": {"this_property": ["Our DFT code, r²SCAN single point with density of states (9 atoms, 10×10×10 k-mesh, 18×18×18 k-mesh for the density of states): 45 s on 16 vCPUs (Intel Xeon)."]}}